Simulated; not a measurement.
{"formula": "La2Co2P2N", "space_group": "C2/m", "property": "electric field gradients and quadrupole couplings", "method": {"name": "r²SCAN", "program": "dft", "known_error": "In our tests on 74 crystals, none a known magnet or with a U, 83 quadrupole couplings lay typically 10% from the measured ones, but small ones can be far off, and in four salts with nearly degenerate d orbitals Fe's Mössbauer splittings were mostly 1.6 to 3 times too large."}, "notes": ["The gradients are for atoms at rest. Vzz is the tensor's principal value of largest size. A coupling is the size of eQVzz/h, for the isotope's tabulated quadrupole moment Q (Stone, IAEA, INDC(NDS)-0833, 2021).", "The gradients are those of the magnetic state, whose order, uneven filling of the orbitals or slight distortion can give a site a gradient or an asymmetry that the structure's symmetry forbids. Where it makes a site's atoms differ, the largest is given. An NQR line leaves out the hyperfine field of that order, which would split it.", "The remaining notes are on the crystal's structure and ground state.", "A non-collinear magnetic order, of which none was calculated, may be lower.", "r²SCAN can give a metal moments that are too large, or that the real one lacks, and can choose the wrong order.", "r²SCAN puts the magnetic metals Cr, Fe and Co too low in energy beside many of their compounds, so this crystal's energy above the hull may be too high."], "caution": "Some of these results are doubtful; see the notes after them.", "values": {"sites": {"La": {"Vzz_1e21_V_per_m2": -5.42, "asymmetry": 0.61, "isotope": "139La", "quadrupole_coupling_size_MHz": 27.0, "highest_NQR_line_MHz": 5.56}, "Co": {"Vzz_1e21_V_per_m2": 2.3, "asymmetry": 0.47, "Vzz_axis": "at 52° to its shortest bond (to N)", "isotope": "59Co", "quadrupole_coupling_size_MHz": 23.3, "highest_NQR_line_MHz": 4.88}, "P": {"Vzz_1e21_V_per_m2": 1.15, "asymmetry": 0.13}, "N": {"Vzz_1e21_V_per_m2": 2.04, "asymmetry": 0.28, "isotope": "14N", "quadrupole_coupling_size_MHz": 1.01, "highest_NQR_line_MHz": 0.827}}}, "structure": {"cell": {"a": 11.051, "b": 3.801, "c": 6.834, "beta": 124.49}, "sites": [["La", "4i", 0.4485, 0, 0.707], ["Co", "4i", 0.1945, 0, 0.0775], ["P", "4i", 0.1905, 0, 0.7419], ["N", "2a", 0, 0, 0]], "relaxed_in": "r²SCAN", "starting_structure": "a calculated one from the Alexandria database"}, "ground_state": {"method": "r²SCAN", "program": "dft", "energy_above_hull_meV_per_atom": 154, "magnetic_order": "ferromagnetic", "kind_of_order_is_decided_in_this_method": false}, "notes_on_the_results": {"notes": ["By Löwdin's projections, Co's d orbitals hold 7.81 electrons, and dxy + dx²−y² − (dxz + dyz)/2 − dz² is +0.07, with z along the axis of Vzz. These counts move charge from anions to cations, so they compare only between sites with like neighbours, and to about 0.03 electron. A positive imbalance makes Vzz more positive, but uneven p orbitals, which aren't counted, often outweigh it.", "At La, P and N, a coarser mesh of k-points may change the gradient by up to a quarter, or by 0.04 × 10²¹ V/m² where it is small.", "The remaining notes are on the crystal's structure and ground state.", "The magnetic order is undecided, since the lowest states are too close to rank with confidence."]}, "run_times": {"this_property": ["r²SCAN single point with electric field gradients, 2 runs (7 atoms, spin-polarised): 1.7 min (1,701 k-points) and 2.9 min (3,600 k-points) on 16 vCPUs (Intel Xeon).", "r²SCAN single point (7 atoms, 1,152 k-points, spin-polarised): 2.0 min on 16 vCPUs (Intel Xeon).", "Together these used 1.8 vCPU-hours."]}}